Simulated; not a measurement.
{"material": "amorphous SiO₂/largely crystalline HfO₂ with an oxide layer of 75% Rb and 25% U", "family": "dipole layers between amorphous silica and largely crystalline hafnia", "design": {"dopant": "Rb", "codopant": "U", "share": 25}, "added_cations_1e14_per_cm2": {"Rb": 5.44, "U": 1.81}, "method": "Learned potentials made this structure. NEP89 quenched the two films, and PET-MAD relaxed them, and then, with every mass set to 25 u, melted the middle of the stack at 5000 K, held it at 3200 K for 4.5 ps, cooled it to 1400 K in 9 ps and then to 100 K, and relaxed it. r²SCAN at 500 eV (PAW, Γ point, dipole correction) then relaxed it for up to 12 steps, towards 0.12 eV/Å. Atoms tagged 0 stayed where the potentials put them, and those tagged 2 moved as one body. The undoped stacks' and crystalline oxides' values were calculated beforehand in the DFT code, with the same PAW files. A threshold shift is the vacuum step of a blank, which is the same stack with a layer of HfO₂, less this stack's.", "check_against_measurements": "This method missed its check: for six elements, differences between mean shifts were 0.32 V off, where 0.25 was allowed and predicting no change gives 0.44. That supports a large change's direction, and not its size. The other quantities are unchecked. No measured shift was compared for Rb. No measured shift was compared for U.", "limits": "There is no silicon channel, gate metal or fixed charge, and the layer was put at the interface by hand. The potentials have no explicit long-range electrostatics. PET-MAD's energies favour large dipoles more than r²SCAN's do, so it probably exaggerates differences between layers. The slab's free faces can set its gap. The melt's height is fixed by an assumed volume for each oxide, which the added thickness mostly repeats.", "note": "This is one small glass. Its step scatters from glass to glass by 0.6 to 1.2 V, depending on the layer, so only the mean of many is a prediction. A state's shares are as the DFT code divides it among the atoms, and another division would give other shares.", "zero_of_the_shifts": "The blank only adds HfO₂ to HfO₂, which should shift nothing, yet its vacuum step lies 0.26 ± 0.05 V from that of the stack with no layer, for an unknown cause. So the zero of these shifts is unsure by about that much, and those from the blank were mostly more negative than the measured ones.", "threshold_shift_of_all_cells_V": {"mean": -1.321, "standard_error": 0.109, "cells": 113, "mean_from_the_stack_with_no_layer": -1.048}, "r2SCAN": {"vacuum_step_hafnia_less_silica_eV": -0.438, "slab_gap_eV": 1.686, "highest_filled_state_shares": {"O": 0.9, "Si": 0.0, "Hf": 0.06, "Rb": 0.02, "U": 0.03}, "lowest_empty_state_shares": {"O": 0.11, "Si": 0.0, "Hf": 0.0, "Rb": 0.0, "U": 0.88}, "threshold_shift_V": -1.264, "largest_force_left_eV_per_angstrom": 0.078, "dopants": {"Rb": {"effective_coordination_number": 5.95, "oxygen_bond_angstrom": 2.941, "share_of_its_oxygens_on_Si": 0.48, "share_of_its_oxygens_on_Hf": 0.4}, "U": {"effective_coordination_number": 4.33, "oxygen_bond_angstrom": 2.009, "share_of_its_oxygens_on_Si": 0.22, "share_of_its_oxygens_on_Hf": 0.44}}, "Si_O_Si_bridges": 46, "oxygens_on_one_Si": 4, "O_O_bonds": 0}, "structure_from_the_learned_potentials": {"cell_angstrom": [10.5, 10.5, 30.0], "elements": "O O O O O Si Si Si Si O Si Si O O O O O O O O Si Si O O Si Si O O O O Si O O Si Si O O Si O O Si Si Si Si O Si O O O O O O Si Si O O O Si O O O O O Si O O O O O Si O O Hf O Hf Hf Hf Hf O O O O O O O O O O O Hf O O O O O O O O O O O O O O Hf Hf Hf O O O O O Hf Hf Hf O O O O O Hf Hf Hf Hf Hf Hf O Hf O Hf Hf O O O O O Hf Hf O O Hf O O O O O O Rb Rb O U O U Rb Rb Rb O O O Rb O", "tags": "01101001111001001110010101100011110000111111101110000111000000000011100122111121112121122122212112121221121221212121121212212222112211112122211211111111111111111", "positions_angstrom": [[1.5, 6.109, 8.778], [0.523, 0.549, 14.601], [9.41, 0.037, 12.574], [9.453, 1.032, 5.452], [0.188, 5.966, 12.401], [4.208, 8.184, 6.457], [9.647, 2.476, 6.246], [9.495, 6.815, 13.336], [0.86, 7.413, 11.914], [3.629, 9.165, 10.453], [7.925, 5.057, 9.642], [3.072, 6.487, 8.645], [7.533, 4.379, 8.148], [4.385, 4.046, 15.32], [8.498, 3.562, 5.833], [2.8, 2.696, 7.771], [2.078, 1.469, 9.975], [1.676, 10.41, 12.181], [5.389, 7.645, 11.834], [9.347, 2.106, 7.81], [7.524, 4.675, 6.561], [0.375, 0.531, 13.03], [7.769, 8.031, 7.89], [5.763, 2.949, 12.22], [6.704, 9.218, 7.92], [0.047, 6.68, 9.109], [7.99, 6.931, 12.599], [3.265, 4.152, 5.686], [8.193, 6.123, 6.177], [9.105, 8.671, 5.65], [2.008, 1.413, 11.573], [7.544, 1.352, 11.452], [9.259, 0.301, 9.921], [7.426, 2.905, 12.027], [9.963, 10.041, 5.963], [0.976, 9.902, 5.443], [5.645, 8.907, 6.735], [2.952, 1.328, 8.635], [3.331, 2.154, 12.118], [8.209, 3.17, 13.354], [7.055, 7.535, 11.406], [3.859, 7.739, 11.161], [8.426, 0.028, 11.29], [4.854, 1.631, 12.481], [7.647, 9.075, 11.245], [2.338, 2.895, 6.214], [5.159, 0.412, 11.429], [3.742, 6.524, 10.117], [7.129, 6.44, 10.172], [3.351, 7.867, 7.81], [0.69, 3.065, 6.082], [9.98, 10.101, 7.585], [4.397, 5.188, 6.324], [4.836, 10.178, 10.042], [5.914, 9.2, 9.343], [1.806, 8.61, 15.575], [5.934, 4.643, 6.121], [2.359, 10.478, 6.059], [3.961, 5.355, 7.893], [3.424, 9.337, 5.637], [2.252, 0.192, 7.691], [2.692, 1.472, 5.464], [4.458, 0.77, 8.899], [8.807, 7.499, 6.783], [10.143, 7.243, 7.646], [4.354, 6.725, 5.71], [0.369, 7.691, 10.37], [9.481, 5.544, 9.522], [7.733, 3.91, 10.744], [9.003, 0.622, 8.367], [7.481, 0.161, 7.937], [2.52, 7.503, 12.129], [3.931, 5.016, 24.128], [5.081, 3.265, 24.553], [8.057, 8.363, 20.472], [3.601, 5.221, 16.926], [2.689, 4.966, 20.343], [0.263, 0.007, 19.155], [10.331, 3.274, 24.556], [6.743, 10.252, 20.954], [6.628, 4.914, 18.878], [9.327, 3.304, 20.792], [2.639, 3.272, 24.503], [9.348, 4.615, 18.626], [5.402, 5.016, 22.739], [1.568, 1.56, 18.855], [9.184, 6.815, 20.208], [5.401, 8.518, 22.736], [10.328, 10.273, 24.551], [5.483, 10.182, 19.413], [7.886, 10.272, 24.502], [7.928, 8.522, 22.545], [5.402, 1.519, 22.734], [4.339, 1.264, 18.852], [2.637, 10.269, 24.499], [9.534, 1.646, 18.878], [4.045, 3.291, 20.507], [2.681, 1.524, 22.544], [2.237, 5.718, 15.761], [2.679, 8.523, 22.539], [10.416, 8.208, 12.99], [5.078, 10.268, 24.549], [5.076, 6.766, 24.551], [9.325, 6.317, 14.796], [5.688, 6.822, 18.788], [1.267, 10.274, 23.026], [2.934, 1.537, 20.39], [7.93, 5.02, 22.547], [10.327, 6.77, 24.553], [9.209, 10.068, 20.34], [7.885, 6.775, 24.502], [6.908, 8.6, 18.788], [6.52, 3.268, 23.027], [8.184, 1.545, 20.441], [1.27, 3.275, 23.028], [1.449, 10.323, 20.892], [6.638, 6.786, 20.825], [7.931, 1.524, 22.546], [6.798, 1.413, 18.993], [7.888, 3.272, 24.504], [5.572, 3.069, 19.192], [3.929, 8.517, 24.125], [9.18, 8.521, 24.13], [8.2, 5.007, 20.262], [6.516, 6.768, 23.027], [9.183, 5.02, 24.131], [2.635, 6.773, 24.495], [3.934, 1.518, 24.127], [1.884, 6.815, 20.825], [0.187, 3.308, 19.237], [6.518, 10.269, 23.027], [0.151, 8.523, 22.74], [4.298, 3.474, 17.708], [6.814, 3.216, 20.88], [3.766, 10.344, 16.377], [6.204, 2.019, 16.297], [9.183, 1.523, 24.131], [2.705, 8.649, 20.342], [0.153, 1.527, 22.74], [2.68, 5.018, 22.542], [1.265, 6.772, 23.024], [1.717, 4.588, 18.638], [4.394, 8.397, 19.24], [0.151, 5.022, 22.738], [3.983, 10.287, 20.805], [5.158, 6.541, 16.883], [1.73, 9.128, 18.631], [8.278, 0.498, 15.318], [0.119, 6.78, 17.245], [10.402, 10.207, 17.126], [1.769, 10.265, 16.38], [4.006, 5.799, 19.137], [4.382, 2.069, 15.982], [4.416, 8.186, 14.718], [3.117, 4.8, 13.064], [0.157, 3.787, 14.631], [2.457, 2.022, 15.92], [1.499, 3.246, 20.898], [4.862, 1.099, 13.984], [7.183, 4.763, 15.525], [0.691, 2.052, 12.318]]}, "structure_after_r2SCAN": {"cell_angstrom": [10.5, 10.5, 30.0], "elements": "O O O O O Si Si Si Si O Si Si O O O O O O O O Si Si O O Si Si O O O O Si O O Si Si O O Si O O Si Si Si Si O Si O O O O O O Si Si O O O Si O O O O O Si O O O O O Si O O Hf O Hf Hf Hf Hf O O O O O O O O O O O Hf O O O O O O O O O O O O O O Hf Hf Hf O O O O O Hf Hf Hf O O O O O Hf Hf Hf Hf Hf Hf O Hf O Hf Hf O O O O O Hf Hf O O Hf O O O O O O Rb Rb O U O U Rb Rb Rb O O O Rb O", "tags": "01101001111001001110010101100011110000111111101110000111000000000011100122111121112121122122212112121221121221212121121212212222112211112122211211111111111111111", "positions_angstrom": [[1.5, 6.109, 8.778], [0.365, 0.485, 14.55], [9.264, 0.053, 12.554], [9.453, 1.032, 5.452], [0.146, 5.984, 12.355], [4.208, 8.184, 6.457], [9.647, 2.476, 6.246], [9.448, 6.821, 13.285], [0.826, 7.437, 11.899], [3.586, 9.153, 10.419], [7.91, 5.074, 9.631], [3.072, 6.487, 8.645], [7.533, 4.379, 8.148], [4.277, 3.993, 15.146], [8.498, 3.562, 5.833], [2.8, 2.696, 7.771], [2.122, 1.476, 10.004], [1.534, 10.324, 12.13], [5.362, 7.653, 11.798], [9.347, 2.106, 7.81], [7.524, 4.675, 6.561], [0.25, 0.485, 12.981], [7.769, 8.031, 7.89], [5.67, 2.92, 12.066], [6.704, 9.218, 7.92], [0.046, 6.686, 9.108], [7.958, 6.937, 12.532], [3.265, 4.152, 5.686], [8.193, 6.123, 6.177], [9.105, 8.671, 5.65], [1.962, 1.328, 11.594], [7.471, 1.363, 11.286], [9.274, 0.284, 9.911], [7.337, 2.881, 11.946], [9.963, 10.041, 5.963], [0.976, 9.902, 5.443], [5.645, 8.907, 6.735], [2.952, 1.328, 8.635], [3.274, 1.971, 12.277], [8.07, 3.071, 13.316], [7.017, 7.538, 11.353], [3.824, 7.739, 11.152], [8.356, 0.031, 11.227], [4.859, 1.578, 12.482], [7.601, 9.074, 11.172], [2.338, 2.895, 6.214], [5.13, 0.336, 11.448], [3.729, 6.517, 10.117], [7.086, 6.449, 10.117], [3.351, 7.867, 7.81], [0.69, 3.065, 6.082], [9.98, 10.101, 7.585], [4.397, 5.188, 6.324], [4.809, 10.158, 10.032], [5.881, 9.183, 9.32], [1.826, 8.656, 15.321], [5.934, 4.643, 6.121], [2.359, 10.478, 6.059], [3.961, 5.355, 7.893], [3.424, 9.337, 5.637], [2.252, 0.192, 7.691], [2.692, 1.472, 5.464], [4.458, 0.77, 8.899], [8.807, 7.499, 6.783], [10.143, 7.243, 7.646], [4.354, 6.725, 5.71], [0.361, 7.718, 10.347], [9.466, 5.562, 9.522], [7.711, 3.942, 10.74], [9.003, 0.622, 8.367], [7.481, 0.161, 7.937], [2.485, 7.506, 12.112], [3.72, 4.848, 23.891], [4.87, 3.096, 24.316], [7.836, 8.189, 20.244], [3.438, 5.174, 16.685], [2.468, 4.808, 20.091], [0.049, -0.18, 18.97], [10.12, 3.106, 24.32], [6.537, 10.058, 20.733], [6.358, 4.767, 18.611], [9.111, 3.163, 20.574], [2.428, 3.104, 24.266], [9.043, 4.374, 18.348], [5.191, 4.848, 22.502], [1.371, 1.361, 18.552], [8.942, 6.63, 19.928], [5.19, 8.349, 22.499], [10.117, 10.105, 24.314], [5.272, 10.027, 19.198], [7.675, 10.104, 24.265], [7.717, 8.353, 22.308], [5.192, 1.351, 22.497], [4.147, 1.126, 18.583], [2.426, 10.101, 24.262], [9.33, 1.452, 18.685], [3.853, 3.156, 20.196], [2.47, 1.356, 22.307], [2.023, 5.632, 15.575], [2.468, 8.355, 22.302], [10.358, 8.223, 12.958], [4.868, 10.1, 24.312], [4.865, 6.598, 24.314], [9.24, 6.305, 14.732], [5.464, 6.693, 18.579], [1.056, 10.106, 22.789], [2.743, 1.42, 20.136], [7.719, 4.852, 22.31], [10.116, 6.602, 24.316], [8.998, 9.872, 20.131], [7.674, 6.606, 24.265], [6.691, 8.447, 18.558], [6.309, 3.1, 22.79], [7.968, 1.364, 20.231], [1.059, 3.106, 22.791], [1.242, 10.166, 20.656], [6.415, 6.614, 20.583], [7.72, 1.355, 22.309], [6.61, 1.178, 18.803], [7.678, 3.104, 24.267], [5.403, 2.892, 18.845], [3.718, 8.349, 23.888], [8.969, 8.353, 23.893], [7.946, 4.827, 20.006], [6.305, 6.6, 22.79], [8.972, 4.852, 23.894], [2.424, 6.605, 24.258], [3.724, 1.35, 23.89], [1.68, 6.664, 20.597], [-0.062, 3.144, 19.02], [6.307, 10.101, 22.79], [-0.06, 8.355, 22.503], [3.82, 3.368, 17.546], [6.588, 3.038, 20.582], [3.634, 10.35, 16.246], [5.977, 2.256, 16.604], [8.972, 1.355, 23.894], [2.506, 8.493, 20.136], [-0.058, 1.359, 22.503], [2.469, 4.85, 22.305], [1.054, 6.604, 22.787], [1.381, 4.49, 18.474], [4.186, 8.248, 19.057], [-0.06, 4.854, 22.501], [3.773, 10.171, 20.564], [5.004, 6.489, 16.648], [1.538, 8.964, 18.404], [8.055, 0.742, 15.326], [-0.043, 6.684, 17.185], [10.239, 10.048, 16.938], [1.622, 10.223, 16.262], [3.737, 5.707, 18.858], [4.215, 2.055, 15.897], [4.488, 8.316, 14.631], [2.906, 4.728, 12.941], [0.036, 3.774, 14.602], [2.314, 1.921, 15.616], [1.298, 3.05, 20.652], [5.099, 1.12, 13.995], [7.094, 4.751, 15.478], [0.635, 1.998, 12.29]]}, "run_times": ["melt and quench of 2 cells with the learned potential PET-MAD, 64 runs (161 atoms): 2,244 to 7,553 s each on 4 vCPUs (AMD EPYC, Intel Xeon).", "r²SCAN relaxation, 122 runs (161 atoms): 326 to 2,683 s each on 16 vCPUs (AMD EPYC, Intel Xeon).", "HSE06 single point, 2 runs (161 atoms): 611 to 837 s each on 16 vCPUs (AMD EPYC)."]}